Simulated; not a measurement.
{"formula": "UMn2", "space_group": "Fd-3m", "property": "orbital make-up of the electronic states", "method": {"name": "r²SCAN, with Löwdin's projections of the states", "program": "our DFT code", "known_error": "In our tests on 61 crystals, our DFT code and VASP agreed within 0.05 eV on a centre and 1 point on a share nine times in ten, but another choice of orbitals often changes a share by 10 to 60% of itself, and typically moves a centre by 0.1 eV, or by 0.3 for an early metal's d and 0.7 for a metal's p."}, "notes": ["Our DFT code projects the states on free atoms' orbitals, made orthogonal by Löwdin's method, and our own script averages over energy, so counts and shares are approximate.", "A shell's centre is the mean energy of the middle 80% of its filled states, over all its element's atoms, and its marks are the means around their 10% and 90% points. Its count includes its share of the bonds, so a formally empty shell has one too.", "Energies are from the Fermi level, and states are counted down to −12 eV, or −17 for U 6d. A shell may have gaps between its marks, so its centre is a mean and needn't be a level. Weight in a distant band can pull a mark far out, and the centre too.", "In reality the 5f states of U are much changed by spin–orbit coupling and by correlation, which are left out, so their figures are only a rough guide.", "Densities of states are of both spins, and are converged to about 5%, except beside narrow peaks and in dips. Those at the Fermi level are averaged over about 0.1 eV, so beside a steep edge they take in its tail.", "The rest of the states lies in shells that aren't named, such as most elements' outer s, or in no orbital, as between the atoms. Most metals' empty p shells aren't projected on, so their neighbours' counts and shares take in part of that weight.", "The d shell of U is wide enough to take in part of the neighbours' states, so its weight in the filled states and at the Fermi level can be too high.", "The remaining notes are on the crystal's structure and ground state.", "A partly filled 5f shell has several states in r²SCAN, and a calculation can end in one that is up to 0.1 eV per atom above the lowest, with another gap and another ranking of the magnetic orders. In our tests, r²SCAN's volumes for metals with moments on uranium ran from 4% too small to 7% too large.", "DFT can miss strong correlation in the 5f bands of uranium, so the real states at the Fermi level may be quite different.", "r²SCAN can give a metal moments that are too large, or that the real one lacks, and can choose the wrong order.", "r²SCAN's large moments on Mn made several metals' volumes over 5% too large in our tests."], "caution": "The crystal's structure or ground state is in some doubt; see the notes after the results.", "structure": {"origin_choice": 2, "cell": {"a": 7.313}, "sites": [["U", "8a", 0.125, 0.125, 0.125], ["Mn", "16d", 0.5, 0.5, 0.5]], "relaxed_in": "r²SCAN", "starting_structure": "a measured one from the Crystallography Open Database"}, "values": {"filled_shells": {"U 6d": {"electrons_per_atom": 3.2, "centre_eV": -2.49, "lower_mark_eV": -4.4, "upper_mark_eV": -0.7}, "U 5f": {"electrons_per_atom": 3.0, "centre_eV": -0.8, "lower_mark_eV": -2.1, "upper_mark_eV": -0.2}, "Mn 3d": {"electrons_per_atom": 5.7, "centre_eV": -2.22, "lower_mark_eV": -3.8, "upper_mark_eV": -0.7}}, "states_at_the_fermi_level_per_eV_per_atom": 1.01, "mean_states_per_eV_per_atom_in_ranges_from_the_fermi_level": {"−1.5 to 0 eV": 1.58, "−0.3 to 0 eV": 1.38, "0 to 0.3 eV": 1.1, "0 to 1.5 eV": 1.87}, "shares_at_the_fermi_level_percent": {"U 5f": 49, "Mn 3d": 31, "U 6d": 8, "the rest": 11}, "states_at_the_fermi_level_per_eV_per_atom_of_its_element": {"U 6d": 0.24, "U 5f": 1.5, "Mn 3d": 0.47}}, "ground_state": {"method": "r²SCAN", "program": "our DFT code", "energy_above_hull_meV_per_atom": 121, "magnetic_order": "ferrimagnetic"}, "notes_on_the_results": {"notes": ["Within 1.5 eV of the Fermi level the density of states, per eV and atom and averaged over about 0.1 eV, is highest (3.53) at +1.30 eV. Within 1.5 eV of the Fermi level it is lowest (0.84) at +0.50 eV.", "The remaining notes are on the crystal's structure and ground state.", "Its volume ends 6% larger than in the measured structure from which it began, which is beyond the usual error.", "The ground state's moments on uranium are the spins alone, without the orbital moments that spin–orbit coupling brings. The real moments on uranium, and their order, may be quite different, and in many such metals they vanish."]}, "run_times": {"this_property": ["Our DFT code, r²SCAN single point with density of states (6 atoms, 9×9×9 k-mesh, 16×16×16 k-mesh for the density of states, spin-polarised): 16 s on 16 vCPUs (AMD EPYC)."]}}